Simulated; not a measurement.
{"fragment": "SiH2I", "formula": "SiH2I", "covered_by": "Si*, 18 in the cell, or 16.1 a nm²", "face": "CoSi₂(111)", "about": "Part of a network of reactions for the thermal atomic layer deposition of CoSi2 on itself. The slab was cut from the crystal at rev-vdW-DF2's lattice (a = 5.349 Å), and is 10.7 Å thick, with its lowest 50% of atoms held and Si outermost. In rev-vdW-DF2 it had the lowest surface energy of 18 endings of 9 low-index faces that aren't polar, each in its smallest cell, at chemical potentials midway between those of the film's equilibria with its two neighbouring solids. In rev-vdW-DF2's tests of this slab with Cl, CO and an adatom, a finer k-mesh than the energies' moved an energy of adsorption by up to 0.02 eV (1.6%), a wider cell (where the site was the same) by 0.01 eV (1.2%), and more held layers by 0.09 eV (7.5%), where the percentages are of those energies' mean size.", "method": "Plane-wave PAW DFT in our DFT code. rev-vdW-DF2 made the structures and vibrations, from starts that learned potentials proposed, and r²SCAN+rVV10, optB88-vdW and RPBE are single points on those structures. optB88-vdW is close kin to rev-vdW-DF2, so their agreement shows little. RPBE has no dispersion, so it binds large fragments too weakly, to the slab and to each other. A star marks what is adsorbed. Energies are electronic, with no zero-point energy unless they say so. PET-MAD ran with D3 dispersion. The slab is Co36Si72, with its lowest 54 atoms held, in a cell of 1.12 nm² by 30 Å, with a dipole correction. Its k-mesh is 2×2 shifted for structures and 3×3 shifted for energies, which are extrapolated from a Gaussian smearing of 0.2 eV. Each energy had a search for lower electronic states. rev-vdW-DF2's also tested for a magnet, and the other methods have spin only where it found one. In a bond or a structure the slab's atoms are marked (s) and the layer's (l), and z is from the slab's highest atom under the layer alone. Atoms count as bonded within 1.22 times the sum of their covalent radii plus 0.1 Å, and hollows of different stacking aren't told apart. Wavenumbers are with the slab held still, so by the reduced mass the stretch of a bond to one of its atoms is too low, by up to about half where that atom is much the lighter. The layer is held still too, so the stretch of a heavy atom's bond to one of its light atoms can be several times too low. The layer serves as the surface. Its atoms stay near their places in the lowest arrangement found in which all touch the slab, and none of the slab's moves by over about 1.8 Å. Each energy is taken against that layer alone. Whatever the equation names is added to the whole layer. Whether such a layer would form, or last at a process's temperature, isn't tested here.", "the_layer_alone_in_rev-vdW-DF2": {"copies_by_their_bonds": {"Si to 1 Si": 9, "Si to 1 Co and 3 Si": 9}, "contacts_of_bonding_length_between_copies": {"Si–Si": 27}}, "known_errors": ["Against 9 binding energies of H, O and small molecules on Ru, Rh and Ir, derived from measurements, the mean absolute error was 0.33 eV (29% of the mean size) in rev-vdW-DF2, 0.49 (43%) in r²SCAN+rVV10, 0.33 (29%) in optB88-vdW and 0.29 (25%) in RPBE. In rev-vdW-DF2, all of them were too strong. RPBE's error is mostly that of NH₃ and two alkanes, which it binds too weakly or not at all. In rev-vdW-DF2, 7 differences between them of over 0.2 eV (0.61 on average) were 25% off, and 100% had the right sign. So rev-vdW-DF2 missed our pass mark (0.2 eV and 25%, with differences under 50% off and 85% right in sign). Trends between faces are barely tested. No measured case had a halogen, a precursor or a large ligand, or was on Mo or a compound.", "That check is of clean faces. Among spectators only two values were checked, water's binding among O on Ru and CO's barrier to burning among O on Rh (with 0.44 of a layer, against the measured 0.5), and the mean absolute error was 0.18 eV (20% of the mean size) in rev-vdW-DF2, 0.33 (37%) in r²SCAN+rVV10, 0.18 (21%) in optB88-vdW and 0.27 (30%) in RPBE. These are too few for a pass.", "A lower arrangement may exist. A fragment that is no step's reactant has seldom had such a start.", "Of 161 random states and tops on covered faces, a search twice as long from another seed found one lower by over 0.1 eV for 29 (18%), by 1.12 eV at most, and only a higher one for 25. It found one for 1 of the 2 that had none.", "In 14 random cases with no spin in the narrower cells, VASP's r²SCAN+rVV10 gave the saddles' heights over their two ends within 0.008 eV of this program's on average (1.0% of their mean size), and 0.04 eV at worst."], "search": "The learned potential PET-MAD relaxed 40 starts, and then 16 changes to the lowest. Another learned potential relaxed the lowest again, with more starts. DFT relaxed 4 of the proposed structures.", "reaction": "SiH4(g) + HI(g) → SiH2I* + 1.5 H2(g)", "its_energy_eV": {"covered": {"rev-vdW-DF2": -1.51, "r²SCAN+rVV10": -1.64, "optB88-vdW": -1.57, "RPBE": -0.9, "range": "0.74 eV, 53% of their mean size (0.13 eV without RPBE)", "signs": "agree"}, "clean": {"rev-vdW-DF2": -1.8, "r²SCAN+rVV10": -1.96, "optB88-vdW": -1.77, "RPBE": -1.09}}, "rise_from_the_clean_face_eV": {"rev-vdW-DF2": 0.29, "r²SCAN+rVV10": 0.32, "optB88-vdW": 0.2, "RPBE": 0.18, "range": "0.14 eV, 57% of their mean size (0.12 eV without RPBE)", "signs": "agree"}, "in_rev-vdW-DF2": {"bonded": "Si to 1 Si", "bonded_on_the_clean_face": "Si to 1 Co and 1 Si", "bonds_to_the_slab_Å": {"Si1–Si(l)": [2.36]}, "own_bonds_Å": {"Si1–H2": 1.49, "Si1–H3": 1.49, "Si1–I4": 2.47}, "bader_charge_e": 0.03, "bader_charges_e": {"Si1": 1.79, "H2": -0.62, "H3": -0.62, "I4": -0.51}, "work_function_eV": {"the_layer_alone": 5.13, "with_it": 5.0}, "wavenumbers_cm-1": "10 25 52 56 268 349 409 604 691 872 2136 2158", "structure_Å": "Si1 0.00 0.00 4.89; H2 -1.23 0.72 5.34; H3 1.23 0.72 5.35; I4 -0.01 -2.24 5.95; Si(l) 0.01 -0.22 2.55"}, "run_times": ["a search for a fragment's layers with the learned potential PET-MAD (134 atoms): 4,875 s on 16 vCPUs (AMD EPYC).", "anneals by molecular dynamics, and relaxations with a learned potential, and not DFT (126 atoms): 145 s on one shared H100.", "relaxations with a learned potential, and not DFT, 2 runs (126 to 130 atoms): 2 to 10 s each on one shared H100.", "rev-vdW-DF2 relaxation of a slab in our DFT code, 7 runs (126 to 130 atoms): 55 to 306 s each on 16 vCPUs (AMD EPYC, Intel Xeon).", "rev-vdW-DF2 single point on a slab in our DFT code, with a search for lower electronic states, 4 runs (126 to 130 atoms): 33 to 753 s each on 16 vCPUs (AMD EPYC, Intel Xeon).", "a search for a fragment's poses with the learned potential PET-MAD (130 atoms): 295 s on 16 vCPUs (AMD EPYC).", "r²SCAN+rVV10 single point on a slab in our DFT code, with a search for lower electronic states, 2 runs (126 to 130 atoms): 220 to 233 s each on 16 vCPUs (AMD EPYC).", "optB88-vdW single point on a slab in our DFT code, with a search for lower electronic states, 2 runs (126 to 130 atoms): 62 to 64 s each on 16 vCPUs (AMD EPYC).", "RPBE single point on a slab in our DFT code, with a search for lower electronic states, 2 runs (126 to 130 atoms): 60 to 61 s each on 16 vCPUs (AMD EPYC).", "rev-vdW-DF2 force constants of an adsorbate by finite differences in our DFT code (130 atoms): 1,155 s on 16 vCPUs (Intel Xeon)."]}